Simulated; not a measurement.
{"formula": "Ta2Ni9Cu", "space_group": "P4/mmm", "property": "plasma frequency and Fermi velocity", "method": {"name": "r²SCAN", "program": "The DFT code and BoltzTraP2 26.3.1", "known_error": "In our tests on 28 metals, its plasma frequencies missed the measured ones by 13% in the median and were mostly too high, most of all in the magnets Fe and FeSn, at 1.7 and 2.6 times the measured."}, "notes": ["BoltzTraP2 interpolated the bands from 2288 irreducible k-points. The sums over the Fermi surface are at 300 K, without spin–orbit coupling. The plasma frequency is Drude's, unscreened. All electrons are taken to have one mean free path λ, which isn't calculated. Correlations that make electrons heavier are left out.", "These are the figures of the magnetic order that is given, and can change much with that order."], "caution": "The crystal's structure or ground state is in some doubt; see the notes after the results.", "values": {"plasma_frequency_eV": 2.53, "rms_fermi_velocity_1e5_m_per_s": 2.43, "resistivity_times_mean_free_path_1e-16_ohm_m2": 24.4, "lowest_plasma_frequency_eV": 2.1, "highest_plasma_frequency_eV": 2.72, "resistivity_times_mean_free_path_along_best_axis_1e-16_ohm_m2": 21.1, "resistivity_times_mean_free_path_along_worst_axis_1e-16_ohm_m2": 35.4, "spin_polarisation_of_current_percent": -7}, "structure": {"cell": {"a": 3.605, "c": 10.676}, "sites": [["Ta", "2g", 0, 0, 0.3228], ["Ni", "1c", 0.5, 0.5, 0], ["Ni", "2e", 0, 0.5, 0.5], ["Ni", "2h", 0.5, 0.5, 0.3325], ["Ni", "4i", 0, 0.5, 0.1617], ["Cu", "1a", 0, 0, 0]], "relaxed_in": "r²SCAN", "starting_structure": "a calculated one from the Alexandria database"}, "ground_state": {"method": "r²SCAN", "program": "dft", "energy_above_hull_meV_per_atom": 14, "magnetic_order": "ferromagnetic", "kind_of_order_is_decided_in_this_method": false}, "notes_on_the_results": {"notes": ["The plasma frequency is 2.72 eV in the ab plane and 2.10 along c, with a root mean square of 2.53.", "The resistivity times λ is 21.1 × 10⁻¹⁶ Ω m² in the ab plane and 35.4 along c, with a harmonic mean of 24.4.", "The mean plasma frequency is 1.73 eV for the majority spin and 1.85 eV for the minority spin, which add in squares. In these sums the two spins have 0.09 and 0.38 states per eV and atom, with root-mean-square velocities of 3.74 and 1.98 × 10⁵ m/s. With one relaxation time, the current's spin polarisation is 7%, in favour of the minority spin.", "The remaining notes are on the crystal's structure and ground state.", "The magnetic order is undecided, since the lowest states are too close to rank with confidence. DFT often gives a metal weak moments that the real one lacks, so this one's may not be real."]}, "run_times": {"this_property": ["r²SCAN single point with band energies, 16 runs (12 atoms, 600 k-points, spin-polarised): from 21 s (bands at 60 k-points) to 59 s (bands at 320 k-points) on 16 vCPUs (AMD EPYC), summing to 9.6 min.", "BoltzTraP2, band interpolation and Boltzmann transport, 5 runs (12 atoms, 22 bands): from 7 s (60 irreducible k-points) to 44 s (2,288 irreducible k-points) on 4 vCPUs (Intel Xeon), summing to 84 s.", "Together these used 2.7 vCPU-hours."]}}